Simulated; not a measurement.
{"formula": "Co2NiPt", "space_group": "I-4m2", "property": "plasma frequency and Fermi velocity", "method": {"name": "r²SCAN", "program": "The DFT code and BoltzTraP2 26.3.1", "known_error": "In our tests on 28 metals, its plasma frequencies missed the measured ones by 13% in the median and were mostly too high, most of all in the magnets Fe and FeSn, at 1.7 and 2.6 times the measured."}, "notes": ["BoltzTraP2 interpolated the bands from 905 irreducible k-points. The sums over the Fermi surface are at 300 K, without spin–orbit coupling. The plasma frequency is Drude's, unscreened. All electrons are taken to have one mean free path λ, which isn't calculated. Correlations that make electrons heavier are left out.", "These are the figures of the magnetic order that is given, and can change much with that order.", "The remaining notes are on the crystal's structure and ground state.", "r²SCAN puts the magnetic metals Cr, Fe and Co too low in energy beside many of their compounds, so one that has been made can seem unstable, most of all where that element is among its competing phases.", "r²SCAN can give a metal moments that are too large, or that the real one lacks, and can choose the wrong order."], "values": {"plasma_frequency_eV": 6.37, "rms_fermi_velocity_1e5_m_per_s": 5.26, "resistivity_times_mean_free_path_1e-16_ohm_m2": 7.67, "lowest_plasma_frequency_eV": 6.19, "highest_plasma_frequency_eV": 6.71, "resistivity_times_mean_free_path_along_best_axis_1e-16_ohm_m2": 6.86, "resistivity_times_mean_free_path_along_worst_axis_1e-16_ohm_m2": 8.15, "spin_polarisation_of_current_percent": 35}, "structure": {"cell": {"a": 3.701, "c": 7.028}, "sites": [["Co", "2a", 0, 0, 0], ["Co", "2c", 0, 0.5, 0.25], ["Ni", "2b", 0, 0, 0.5], ["Pt", "2d", 0, 0.5, 0.75]], "relaxed_in": "r²SCAN", "starting_structure": "a calculated one from the Alexandria database"}, "ground_state": {"method": "r²SCAN", "program": "dft", "energy_above_hull_meV_per_atom": 31, "magnetic_order": "ferromagnetic"}, "notes_on_the_results": {"notes": ["The plasma frequency is 6.19 eV in the ab plane and 6.71 along c, with a root mean square of 6.37.", "The resistivity times λ is 8.15 × 10⁻¹⁶ Ω m² in the ab plane and 6.86 along c, with a harmonic mean of 7.67.", "The mean plasma frequency is 5.24 eV for the majority spin and 3.63 eV for the minority spin, which add in squares. In these sums the two spins have 0.13 and 0.55 states per eV and atom, with root-mean-square velocities of 9.95 and 3.32 × 10⁵ m/s. With one relaxation time, the current's spin polarisation is 35%, in favour of the majority spin.", "The remaining notes are on the crystal's structure and ground state.", "The crystal lies 31 meV per atom above another structure of this formula, one from our own calculations in space group Cmcm."]}, "run_times": {"this_property": ["r²SCAN single point with band energies, 6 runs (4 atoms, 4,500 k-points, spin-polarised): from 11 s (bands at 153 k-points) to 21 s (bands at 380 k-points) on 16 vCPUs (AMD EPYC), summing to 99 s.", "BoltzTraP2, band interpolation and Boltzmann transport, 3 runs (4 atoms, 11 bands): from 18 s (905 irreducible k-points) to 22 s (380 irreducible k-points) on 4 vCPUs (AMD EPYC), summing to 61 s.", "Together these used 30 vCPU-minutes."]}}